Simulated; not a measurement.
{"title": "HF breaking the Si–O back bond of (*O)₂SiF₂, with NH₃ as the proton's relay, on amorphous SiO₂ with 4.1 F per nm², at site 2", "sort": "cleavage of a back bond", "process": "chemical etching, by neutral molecules or atoms in a vacuum, with no ions, light or solvent", "equation": "(*O)₂SiF₂ + HF(g) + NH₃(g) → (*O)SiF₃ + *OH + NH₃(g)", "notation": "A star marks an atom that is bound to the rest of the solid, a dot a dangling bond, and (g) one molecule or atom in the gas.", "surface": "amorphous SiO₂ with 4.1 F per nm². The values are those of this slab's site 2 alone, and a glass's other sites can differ widely, even with the same formula.", "molecules": ["HF, hydrogen fluoride", "NH₃, ammonia"], "series": [{"series": "A molecule breaks one of a surface atom's bonds (the etchant: HF; the surface: amorphous SiO₂ with 4.1 F per nm²; the site: 2; the bond: to *O (a back bond); the atom's end groups: F₂; the atom's bonds to the solid: 2)", "what_changes": "the proton's relay", "here": "NH₃"}, {"series": "A molecule breaks one of a surface atom's bonds (the etchant: HF; the proton's relay: NH₃; the atom's end groups: F₂; the atom's bonds to the solid: 2; the kind of bond: one to the solid)", "what_changes": "the surface and its site", "here": "amorphous SiO₂ with 4.1 F per nm²; site 2; (*O)₂SiF₂; bond to *O (a back bond)"}, {"series": "A molecule breaks one of a surface atom's bonds (the etchant: HF; the proton's relay: NH₃; the surface: amorphous SiO₂ with 4.1 F per nm²; the site: 2; the atom's end groups at first: F₂; the kind of bond: one to the solid; the earlier steps' gas: HF)", "what_changes": "the number of earlier steps on that atom", "here": "0, (*O)₂SiF₂, bond to *O (a back bond)"}], "method": {"slab": "The slab was cut from a glass that the learned potential PET-MAD-S 1.6 quenched from the melt, and that r²SCAN+rVV10 relaxed to zero stress. Its lower part is held, and the cut bonds there are capped with H or OH. That potential chose which silanols to condense, and annealed the top, and r²SCAN+rVV10 then chose among several forms. F took the place of every silanol's OH, and one Si bears two. For this record DFT relaxed all but the 34 held atoms of the slab's 95 (Si₂₉H₆O₅₄F₆), in a periodic cell of 12.05 by 12.04 Å at 91° (1.45 nm²) that is 27.5 Å high. The cell's sides and the held atoms' places were set beforehand, with our DFT code, another plane-wave PAW code.", "dft": "Plane-wave PAW DFT in VASP 6.6.1, with a cutoff of 500 eV, the Γ point alone, Gaussian smearing of 0.01 eV and a dipole correction. Each gas is one molecule in a box, at the same cutoff. The PAW datasets are VASP's F_GW_new, H_GW, N_GW_new, O_GW_new and Si, whose projectors are applied in real space on slabs. Structures were converged on r²SCAN+rVV10's own forces, to 0.03 eV/Å unless a doubt says otherwise, by our optimiser, in which a learned potential only chooses the next point. Each energy is then a single point from a fresh start, with its total moment held at a whole number. Where a closed shell on a slab had orbitals that polarise easily, or a narrow gap, a start with opposed moments was tried too, and a triplet if that won, if the gap was narrow or, in r²SCAN+rVV10, if one atom had filled and empty levels close together. A molecule with a small gap was tried at other total moments. Other methods began from r²SCAN+rVV10's moments, and on a slab kept an open shell's total. The lowest state is given, and that search can miss a lower one. The values in HSE06-D3(BJ), rev-vdW-DF2 and RPBE are such single points on r²SCAN+rVV10's structures, and not those methods' own minima or saddles. RPBE has no dispersion term, so can put a state that dispersion binds, as it does a large adsorbed molecule, far too high. Short launches in RPBE start each run, seed its spins, and print the charges of r²SCAN+rVV10's orbitals, which they then hold still. Their energies and forces, of which VASP can warn, aren't used. HSE06's exact exchange is on VASP's coarser grid (PRECFOCK = Fast), which by an estimate puts about 1% of such cases off by 0.02 to 0.05 eV, or over 10% of a small value.", "search": "Paths were searched with the potential PET-MAD (PET-MAD-S 1.6, learned from r²SCAN without spin), with D3(BJ) added. From 2 choices of reacting atoms it relaxed 175 poses with the bonds half made, tried to climb from 25 of them to saddles, and drove the bonds from 16 other starts, and found 31 paths, repeats included. 7 of the lowest paths were then tried in DFT. The record gives one that runs downhill from the gas if there is one, and otherwise the lowest, preferring those without side reactions. Each saddle has a negative curvature in DFT, and was followed down on both sides. A lower path, or another reaction altogether, may exist. Any barrier between the gas and the path's start wasn't searched for in DFT. Beside those counts, a second search from 36 new starts, with another learned potential, offered DFT two further paths. The lowest product was also sought by a second search, from new starts. Adsorbed forms were then sought again, by 234 relaxations on PET-MAD, this time also keeping those in which a proton passes to a base. DFT relaxed none of the new forms.", "clusters": "A value “on a cluster” is the slab's in HSE06-D3(BJ), plus the named method's less HSE06-D3(BJ)'s on H8F3NO2Si2, which is cut from each structure around the reacting atoms, with H on its 4 cut bonds. A gas is its own cluster. Those runs are PySCF's, all-electron and scalar-relativistic (X2C), with density fitting and no counterpoise correction. The functionals are in x2c-TZVPPall with added diffuse functions, and the VV10 and rVV10 terms are evaluated on densities that were converged without them. CCSD(T) is on restricted Hartree–Fock orbitals in x2c-TZVPPall, with a frozen core, and without the empty natural orbitals that MP2 and HSE06 hardly fill. MP2 adds those orbitals and the step to x2c-QZVPPall with diffuse functions, without extrapolating. Whatever the cluster leaves out, such as most of a molecule's binding by dispersion, stays the hybrid's. As a test of the cut, the change from r²SCAN+rVV10 to HSE06-D3(BJ) in the reaction energy differs by 0.00 eV between cluster and slab, or 1% of that value. In six steps of deposition, ωB97M-V's values on a cluster lay a mean 0.07 eV (6%) from its values on the whole slab in our DFT code, mostly binding more, and 0.19 eV (25%) for one adsorption.", "zero_point_terms": "They are harmonic, from the vibrations of 12 atoms at and around the reacting bonds, with all the others held. DFT's are from central differences of 0.03 Å, which soften the turning of an X–H, so that a free H₂'s or HF's reads up to about 200i cm⁻¹. "}, "known_errors": ["Where 17 saddles from the same search were set against experiments, mostly for small molecules on silicon and metals, r²SCAN+rVV10's energy from the gas was off by 0.38 eV on average (70% of their mean size), and too low in 16. Against seven measured activation energies of eliminations from silanes, halodisilanes and germanes in the gas, r²SCAN+rVV10 with zero-point terms was off by 0.18 eV on average (8%), and missed our mark on the changes between like reactions (0.28 eV off, or about 100% of their mean size). On those molecules ωB97M-V (7%) and CCSD(T) (5%) met our marks. The highest step of one atom's removal didn't predict the measured activation energies of eight whole etches of Si and SiO₂, and missed our mark. Three of those, all by halogens or their atoms, had a stage for which no path to a stable product was found, and the other five were off by 0.8 eV on average (about 80%). These checks, and any counts of repeated searches, are from calculations in our DFT code, another code. The quickest 26 of 28 steps that were searched afresh in both codes had the same sort of outcome, though in one a search found only a part of the path. Their r²SCAN+rVV10 barriers and other energies differed by a mean 0.018 eV (under 2%), and by at most 0.05 eV but for two reaction energies (0.13 and 0.28 eV), whose searches probably found different products. The other 2 weren't compared.", "In a random 44 steps with a whole barrier, a harder search from another seed moved that by a mean 0.04 eV (3%), and lowered no highest saddle by over 0.05 eV, but in two it found only a barrier 0.3 or 0.5 eV (5 or 48%) higher. Of eight with a partial or stray path, it lowered one by 1.05 eV (75% of those barriers' mean). Of 11 with no barrier, it gave a saddle in one. ", "Energies are electronic ones, extrapolated to no smearing, with no zero-point, thermal or entropy terms and no spin–orbit coupling. They hold for this slab and coverage, and the slab's size wasn't varied for this case.", "A lower adsorbed form may still lie nearby. "], "doubts": ["Some of these results are doubtful; see the notes after them."], "reacting_bonds": {"mechanism_searched": "The reacting Si atom gains F, and the O atom from which it parts gains H. The proton goes by way of NH₃, which takes it and gives up one of its own.", "site_and_mechanism": "by a relay", "bonds_to_form": ["Si72–F96", "N98–H97", "O70–H99"], "bonds_to_break": ["F96–H97", "N98–H99", "Si72–O70"]}, "outcome": "One saddle was found on the path. The step's largest rise is from the adsorbed complex to the products apart.", "values": [{"quantity": "barrier, for a later part of the step", "definition": "The energy of the saddle less that of the adsorbed complex. The path itself starts 0.14 eV above the latter, and no barrier between those two was calculated.", "eV": {"r²SCAN+rVV10": 0.3, "CCSD(T) on a cluster": 0.25, "HSE06-D3(BJ)": 0.25, "rev-vdW-DF2": 0.25, "RPBE": -0.06, "ωB97M-V on a cluster": 0.21}, "agreement": "The slab's 3 methods with dispersion span 0.05 eV, or 17% of r²SCAN+rVV10's value. RPBE, without dispersion, has the opposite sign to r²SCAN+rVV10.", "zero_point_term_to_add_eV": {"r²SCAN+rVV10": -0.03}}, {"quantity": "saddle's energy from the gas, for a later part of the step", "definition": "The energy of the saddle less that of the reactants apart. It's negative where the saddle lies below the gas's level.", "eV": {"r²SCAN+rVV10": -1.12, "CCSD(T) on a cluster": -0.81, "HSE06-D3(BJ)": -0.97, "rev-vdW-DF2": -1.02, "RPBE": -0.29, "ωB97M-V on a cluster": -0.92}, "agreement": "The slab's 3 methods with dispersion agree on the sign, and span 0.15 eV, or 13% of r²SCAN+rVV10's value. RPBE, without dispersion, has the same sign as r²SCAN+rVV10.", "zero_point_term_to_add_eV": {"r²SCAN+rVV10": 0.13}}, {"quantity": "reverse barrier, for a part of the step", "definition": "The energy of the saddle less that of the path's end.", "eV": {"r²SCAN+rVV10": 0.06, "CCSD(T) on a cluster": 0.16, "HSE06-D3(BJ)": 0.1, "rev-vdW-DF2": 0.05, "RPBE": 0.21, "ωB97M-V on a cluster": 0.12}, "agreement": "The slab's 3 methods with dispersion span 0.05 eV.", "zero_point_term_to_add_eV": {"r²SCAN+rVV10": -0.03}}, {"quantity": "largest rise", "definition": "Each method's own largest rise from one state to a later one, between the reactants and the products, among the states that it calculated. In r²SCAN+rVV10 it's from the adsorbed complex to the products apart.", "eV": {"r²SCAN+rVV10": 1.03, "CCSD(T) on a cluster": 0.76, "HSE06-D3(BJ)": 0.91, "rev-vdW-DF2": 0.96, "RPBE": 0.39, "ωB97M-V on a cluster": 0.79}, "agreement": "The slab's 3 methods with dispersion span 0.12 eV, or 12% of r²SCAN+rVV10's value.", "zero_point_term_to_add_eV": {"r²SCAN+rVV10": -0.07}}, {"quantity": "adsorption energy", "definition": "The energy of the adsorbed complex less that of the reactants apart. It's negative where the gas binds, before it reacts. Only places near the reacting sites were searched.", "eV": {"r²SCAN+rVV10": -1.41, "CCSD(T) on a cluster": -1.07, "HSE06-D3(BJ)": -1.21, "rev-vdW-DF2": -1.27, "RPBE": -0.23, "ωB97M-V on a cluster": -1.12}, "agreement": "The slab's 3 methods with dispersion agree on the sign, and span 0.20 eV, or 14% of r²SCAN+rVV10's value. RPBE, without dispersion, has the same sign as r²SCAN+rVV10.", "zero_point_term_to_add_eV": {"r²SCAN+rVV10": 0.16}}, {"quantity": "reaction energy", "definition": "The energy of the products apart less that of the reactants apart. It's negative where the step releases energy. The surface after was relaxed from this path's end, and may not be in its lowest form.", "eV": {"r²SCAN+rVV10": -0.39, "CCSD(T) on a cluster": -0.3, "HSE06-D3(BJ)": -0.3, "rev-vdW-DF2": -0.31, "RPBE": -0.11, "ωB97M-V on a cluster": -0.34}, "agreement": "The slab's 3 methods with dispersion agree on the sign, and span 0.09 eV, or 23% of r²SCAN+rVV10's value. RPBE, without dispersion, has the same sign as r²SCAN+rVV10.", "zero_point_term_to_add_eV": {"r²SCAN+rVV10": 0.08}}, {"quantity": "reaction energy before anything leaves", "definition": "The energy of the path's end less that of the reactants apart.", "eV": {"r²SCAN+rVV10": -1.18, "CCSD(T) on a cluster": -0.98, "HSE06-D3(BJ)": -1.06, "rev-vdW-DF2": -1.07, "RPBE": -0.5, "ωB97M-V on a cluster": -1.03}, "agreement": "The slab's 3 methods with dispersion agree on the sign, and span 0.12 eV, or 10% of r²SCAN+rVV10's value. RPBE, without dispersion, has the same sign as r²SCAN+rVV10.", "zero_point_term_to_add_eV": {"r²SCAN+rVV10": 0.16}}, {"quantity": "desorption energy of what leaves", "definition": "The energy of the products apart less that of the path's end. It includes the surface's relaxation afterwards, and no barrier to it was searched for.", "eV": {"r²SCAN+rVV10": 0.79, "CCSD(T) on a cluster": 0.67, "HSE06-D3(BJ)": 0.76, "rev-vdW-DF2": 0.76, "RPBE": 0.39, "ωB97M-V on a cluster": 0.7}, "agreement": "The slab's 3 methods with dispersion agree on the sign, and span 0.03 eV, or 4% of r²SCAN+rVV10's value. RPBE, without dispersion, has the same sign as r²SCAN+rVV10.", "zero_point_term_to_add_eV": {"r²SCAN+rVV10": -0.08}}], "notes": ["A separate search over sites and conformers found no product of this equation alone that lies more than 0.05 eV below this path's.", "No rate is given, since the barrier or the vibrations that were calculated don't support one."], "states": {"about": "All of these are r²SCAN+rVV10's, unless a key names another method. An atom's number is its place in the cell, and a bonded neighbour is any atom within about 1.3 times the sum of the covalent radii, which at a saddle can be a mere contact. Energies count from the surface before the step, with any arriving gas far away. An imaginary wavenumber is from DFT's curvature along a direction that the optimiser's model gave, so its size is roughly a lower limit. Stiff vibrations are the harmonic ones above 1300 cm⁻¹, of the atoms around the reacting bonds alone. A slab's gap and edges are those of the whole thin slab at its k-points, surface states and underside included, so they aren't the material's own. Where a molecule has no bound empty level, its LUMO is a state of its box. The dipole is the whole cell's, and is positive where its positive end is on top. Bader's charges are from VASP's smooth valence density, in basins that critic2 found, and in tests lay up to 0.23 e from those of our DFT code (about 6% of Si's, and 10% of H's). ", "in_order": [{"state": "the surface before the step", "is": "a minimum", "lengths_Å": {"Si72–O70": 1.61}, "bonded_neighbours_Å": {"O70": "Si79 1.61, Si72 1.61", "Si72": "F92 1.56, F93 1.58, O60 1.60, O70 1.61"}, "bader_charges_e": {"O70": -1.61, "Si72": 3.27}, "gap_eV": {"r²SCAN+rVV10": 6.49, "HSE06-D3(BJ)": 7.63}, "band_edges_from_the_vacuum_eV": {"r²SCAN+rVV10": {"highest_filled": -8.85, "lowest_empty": -2.36}, "HSE06-D3(BJ)": {"highest_filled": -9.82, "lowest_empty": -2.19}}, "dipole_e_Å": -0.9, "angles_deg": {"Si72–O70–Si79": 128}}, {"state": "the first arriving gas", "is": "a molecule of HF", "lengths_Å": {"F96–H97": 0.92}, "stiff_vibrations_per_cm": [4055], "bonded_neighbours_Å": {"F96": "H97 0.92", "H97": "F96 0.92"}, "bader_charges_e": {"F96": -0.77, "H97": 0.77}, "homo_lumo_gap_eV": {"r²SCAN+rVV10": 9.72, "HSE06-D3(BJ)": 10.73}}, {"state": "the second arriving gas", "is": "a molecule of NH₃", "lengths_Å": {"N98–H99": 1.01}, "stiff_vibrations_per_cm": [1663, 1665, 3449, 3570, 3574], "bonded_neighbours_Å": {"N98": "H100 1.01, H99 1.01, H101 1.01", "H99": "N98 1.01"}, "bader_charges_e": {"N98": -1.23, "H99": 0.41}, "homo_lumo_gap_eV": {"r²SCAN+rVV10": 6.21, "HSE06-D3(BJ)": 6.75}}, {"state": "the adsorbed complex", "is": "a minimum off the path, the lowest that was found with the gas whole, which may lie at another site", "energy_eV": -1.41, "lengths_Å": {"N98–H97": 1.45, "F96–H97": 1.04, "N98–H99": 1.02, "F96–Si24": 2.91, "F96–Si52": 3.04}, "stiff_vibrations_per_cm": [1632, 1668, 2015, 3434, 3537, 3569], "bonded_neighbours_Å": {"Si24": "O28 1.61, O25 1.62, O35 1.63, O9 1.64", "Si52": "O54 1.61, O33 1.61, O61 1.62, O53 1.64", "F96": "H97 1.04", "H97": "F96 1.04", "N98": "H101 1.01, H99 1.02, H100 1.02", "H99": "N98 1.02"}, "bader_charges_e": {"Si24": 3.26, "Si52": 3.26, "F96": -0.81, "H97": 0.69, "N98": -1.27, "H99": 0.47, "sum over the atoms from the gas": 0.01}, "gap_eV": {"r²SCAN+rVV10": 6.41, "HSE06-D3(BJ)": 7.49}, "dipole_e_Å": -0.69}, {"state": "the path's start", "is": "a minimum", "energy_eV": -1.27, "lengths_Å": {"Si72–F96": 1.64, "N98–H97": 1.03, "O70–H99": 1.56, "F96–H97": 3.51, "N98–H99": 1.08, "Si72–O70": 1.84}}, {"state": "the saddle", "is": "a saddle", "energy_eV": -1.12, "lengths_Å": {"Si72–F96": 1.59, "N98–H97": 1.02, "O70–H99": 1.18, "F96–H97": 3.52, "N98–H99": 1.31, "Si72–O70": 2.27}, "angles_deg": {"H97–F96–Si72": 119, "O70–Si72–F96": 76, "F96–H97–N98": 45, "H99–N98–H97": 110, "N98–H99–O70": 179, "Si72–O70–H99": 110}, "stiff_vibrations_per_cm": [1419, 1554, 1647, 1673, 3433, 3540, 3580], "bonded_neighbours_Å": {"O70": "H99 1.18, Si79 1.59, Si72 2.27", "Si72": "F93 1.58, F96 1.59, F92 1.59, O60 1.62, O70 2.27", "F96": "Si72 1.59", "H97": "N98 1.02", "N98": "H101 1.01, H100 1.01, H97 1.02, H99 1.31", "H99": "O70 1.18, N98 1.31"}, "bader_charges_e": {"O70": -1.51, "Si72": 3.28, "F96": -0.84, "H97": 0.48, "N98": -1.26, "H99": 0.62}, "gap_eV": {"r²SCAN+rVV10": 6.23, "HSE06-D3(BJ)": 7.27}, "dipole_e_Å": -0.53}, {"state": "the path's end", "is": "a minimum", "energy_eV": -1.18, "lengths_Å": {"Si72–F96": 1.57, "N98–H97": 1.01, "O70–H99": 1.04, "F96–H97": 3.53, "N98–H99": 1.56, "Si72–O70": 2.74}, "stiff_vibrations_per_cm": [1334, 1642, 1648, 2374, 3455, 3576, 3581], "bonded_neighbours_Å": {"O70": "H99 1.04, Si79 1.59", "Si72": "F93 1.56, F92 1.57, F96 1.57, O60 1.61", "F96": "Si72 1.57", "H97": "N98 1.01", "N98": "H97 1.01, H100 1.01, H101 1.01", "H99": "O70 1.04"}, "bader_charges_e": {"O70": -1.51, "Si72": 3.28, "F96": -0.84, "H97": 0.46, "N98": -1.27, "H99": 0.67}, "gap_eV": {"r²SCAN+rVV10": 5.94, "HSE06-D3(BJ)": 6.94}, "dipole_e_Å": -0.53}, {"state": "the surface after the step", "is": "a minimum", "lengths_Å": {"Si72–F96": 1.57, "O70–H99": 0.96, "Si72–O70": 2.88}, "stiff_vibrations_per_cm": [3823], "bonded_neighbours_Å": {"O70": "H99 0.96, Si79 1.61", "Si72": "F93 1.56, F92 1.57, F96 1.57, O60 1.61", "F96": "Si72 1.57", "H99": "O70 0.96"}, "bader_charges_e": {"O70": -1.47, "Si72": 3.28, "F96": -0.84, "H99": 0.69}, "gap_eV": {"r²SCAN+rVV10": 6.49, "HSE06-D3(BJ)": 7.63}, "band_edges_from_the_vacuum_eV": {"r²SCAN+rVV10": {"highest_filled": -8.75, "lowest_empty": -2.26}, "HSE06-D3(BJ)": {"highest_filled": -9.73, "lowest_empty": -2.09}}, "dipole_e_Å": -0.81}, {"state": "the leaving gas", "is": "a molecule of NH₃", "lengths_Å": {"N98–H97": 1.01}, "stiff_vibrations_per_cm": [1664, 1666, 3449, 3568, 3574], "bonded_neighbours_Å": {"H97": "N98 1.01", "N98": "H101 1.01, H100 1.01, H97 1.01"}, "bader_charges_e": {"H97": 0.4, "N98": -1.22}, "homo_lumo_gap_eV": {"r²SCAN+rVV10": 6.21, "HSE06-D3(BJ)": 6.76}}]}, "structures": {"about": "Positions in Å of the reacting groups and the atoms that hold them, with the vacuum along +z. The minima and saddles are r²SCAN+rVV10's. The slab is periodic in its plane, so two bonded atoms may be printed a cell apart.", "the path's start": "O60 7.99 5.96 13.07; O70 9.66 6.78 14.85; Si72 8.07 5.86 14.72; Si79 11.20 6.42 14.78; F92 6.66 5.10 14.98; F93 8.94 4.55 15.12; F96 7.49 7.18 15.49; H97 9.65 9.92 15.15; N98 9.31 9.21 15.81; H99 9.45 8.22 15.42; H100 9.82 9.30 16.69; H101 8.31 9.34 15.95", "the saddle": "O60 7.92 5.95 13.07; O70 9.64 7.02 14.80; Si72 7.70 5.85 14.67; Si79 11.16 6.53 14.78; F92 6.28 5.12 14.78; F93 8.65 4.78 15.34; F96 7.30 7.16 15.49; H97 9.45 9.95 15.34; N98 9.31 9.18 15.99; H99 9.47 8.04 15.36; H100 9.97 9.27 16.75; H101 8.37 9.23 16.35", "the path's end": "O60 7.81 5.92 13.05; O70 9.69 7.26 14.70; Si72 7.37 5.80 14.60; Si79 11.15 6.64 14.80; F92 5.98 5.07 14.68; F93 8.41 4.94 15.38; F96 7.11 7.18 15.32; H97 9.09 10.07 15.79; N98 9.21 9.22 16.34; H99 9.49 8.04 15.36; H100 9.95 9.39 17.01; H101 8.34 9.06 16.84"}, "notes_on_the_results": {"doubts": ["This is one patch of 1.5 nm² of one glass, whose sites differ from each other and from other patches'. It has strained small rings, and hollows about 5 Å deep. Its highest filled level lies at its back.", "At the path's start F96–H97 parted already. No saddle was located for that, and one may lie higher.", "One of the potential's lowest adsorbed complexes reacted as DFT relaxed it, by this step or another, so there may be a way with no barrier."]}, "run_times": ["search for the lowest product with the learned potential PET-MAD and D3(BJ), 2 runs (97 to 101 atoms): 367 to 598 s each on 16 vCPUs (AMD EPYC, Intel Xeon).", "search for the step's paths with the learned potential PET-MAD and D3(BJ) (101 atoms): 4,464 s on 16 vCPUs (AMD EPYC).", "starts for a second search with the learned potential PET-MAD and D3(BJ) (101 atoms): 266 s on 8 vCPUs (Intel Xeon).", "searches for saddles and their ends with a learned potential, and not DFT (101 atoms): 199 s on one shared H100.", "single points on a second search's paths with the learned potential PET-MAD and D3(BJ) (101 atoms): 147 s on 4 vCPUs (AMD EPYC).", "first guesses at the step's saddles with the learned potential PET-MAD and D3(BJ) (97 atoms): 327 s on 16 vCPUs (AMD EPYC).", "relaxations with a learned potential, and not DFT (97 atoms): 46 s on one shared H100.", "checks of the proposed structures with the learned potential PET-MAD and D3(BJ) (97 atoms): 14 s on 8 vCPUs (Intel Xeon).", "search for adsorbed complexes with the learned potential PET-MAD and D3(BJ), 2 runs (101 atoms): 682 to 684 s each on 16 vCPUs (AMD EPYC).", "single points of a molecule or a capped cluster in HSE06-D3(BJ), ωB97M-V, r²SCAN+rVV10, in a triple-zeta basis, in PySCF, 8 runs (2 to 16 atoms): 10 to 115 s each on 8 vCPUs (AMD EPYC).", "CCSD(T) of a molecule or a capped cluster in a triple-zeta basis, with MP2 in a quadruple-zeta one, in PySCF, 4 runs (2 to 10 atoms): 9 to 118 s each on 8 vCPUs (AMD EPYC).", "CCSD(T) of a molecule or a capped cluster in a triple-zeta basis, with MP2 in a quadruple-zeta one, in PySCF, 4 runs (12 to 16 atoms): 137 to 516 s each on 16 vCPUs (AMD EPYC, Intel Xeon)."]}